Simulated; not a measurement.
{"formula": "InF3", "space_group": "R-3c", "property": "the gap in a hybrid made for molecules, with unscreened exchange at long range", "method": {"name": "a long-range corrected hybrid, starting from the crystal as relaxed in r²SCAN", "program": "dft", "settings": {"hybrid": "LC-wPBE"}, "run_in": "LC-ωPBE", "as_run": ["The DFT code calculated the crystal as relaxed in r²SCAN, with no atom moved, in LC-ωPBE, which has no exact exchange at short range and 100% at long range, on PBE."], "in_general": "CAM-B3LYP (Yanai et al., 2004) and LC-ωPBE (Vydrov and Scuseria, 2006) lack a crystal's screening. Spin–orbit coupling and zero-point motion are left out. Allowing for those, in our tests CAM-B3LYP's gaps were 1 to 3 eV too wide in semiconductors and main-group oxides, and LC-ωPBE's 4 to 5, reaching 5 and 7 with partly filled d shells. CAM-B3LYP was within about 1 eV in alkali halides and alkaline-earth fluorides. The DFT code gives the levels and the moments. Our own scripts find the band edges, taking levels between the k-mesh's points from a like hybrid of shorter range."}, "notes": ["The DFT code calculated the crystal as relaxed in r²SCAN, with no atom moved, in LC-ωPBE, which has no exact exchange at short range and 100% at long range, on PBE."], "structure": {"cell": {"a": 5.296, "c": 14.602}, "sites": [["In", "6b", 0, 0, 0], ["F", "18e", 0.3671, 0, 0.25]], "relaxed_in": "r²SCAN", "starting_structure": "a measured one from the Crystallography Open Database"}, "values": {"band_gap_by_LC-ωPBE_in_eV": 12.19}, "notes_on_the_results": {"notes": ["Band gap (LC-ωPBE): 12.19 eV, indirect, from the zone-boundary point k = (0, 0.5, 1) to Γ. The least direct gap is 12.20 eV, at Γ. r²SCAN's own gap is 5.13 eV, and its least direct gap is 5.18 eV. Here k is in the reciprocal axes of the conventional cell."]}, "run_times": {"this_calculation": ["LC-ωPBE single point (8 atoms, 50 k-points): 12 s on 16 vCPUs (Intel Xeon).", "The DFT code, double-range-separated hybrid single point with band energies (8 atoms, 50 k-points, bands at 3 k-points): 15 s on 16 vCPUs (AMD EPYC).", "Together these used 7.2 vCPU-minutes."]}}